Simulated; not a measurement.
{"title": "Selective deposition: binding and first reactions of PH₂(tBu) [(tert-butyl)phosphine] on amorphous Si₂N₂O with 1.7 NH₂, 3.4 OH and 3.4 NH per nm²", "notation": "A star marks what is bound to the surface. tBu is tert-butyl.", "series": [{"series": "Selective deposition: PH₂(tBu) [(tert-butyl)phosphine] on each surface", "what_changes": "the surface"}, {"series": "Selective deposition: each precursor on amorphous Si₂N₂O with 1.7 NH₂, 3.4 OH and 3.4 NH per nm²", "what_changes": "the precursor"}], "method": {"slab": "The slab was cut from a glass that learned NEP potentials quenched from the melt, and that r²SCAN+rVV10 relaxed to zero stress. Its lower part is held, and the cut bonds there are capped with H. The learned PET-MAD-S 1.6 annealed both the glass and the slab's top, and r²SCAN+rVV10 then chose among several forms. For this record DFT relaxed all but the 43 held atoms of the slab's 115 (Si₃₅N₃₈H₂₄O₁₈), in a periodic cell of 10.92 by 10.79 Å at 90° (1.18 nm²) that is 30 Å high.", "dft": "Plane-wave PAW DFT, with a cutoff of 540 eV (around which the plane waves fade out), the Γ point alone, Gaussian smearing of 0.01 eV and a dipole correction. Each gas is one molecule in a box, at the same cutoff. Structures were converged on r²SCAN+rVV10's own forces, to 0.03 eV/Å unless a doubt says otherwise, by our optimiser, in which a learned potential only chooses the next point. Each energy is then a single point with a search for lower electronic states, magnetic ones included. The values in HSE06-D3(BJ), optB88-vdW, rev-vdW-DF2 and ωB97M-V are such single points on r²SCAN+rVV10's structures, and not those methods' own minima or saddles. The values on a finer k-mesh are single points on the same structures.", "search_for_poses": "Poses of the whole molecule were proposed by the learned potential PET-MAD-S 1.6.0 and another learned potential, from 240 starts and by brief heating. DFT relaxed 7 of the lowest. The bound state is the lowest that stayed whole, of those and of the reactions' own starts, and a lower one may exist.", "search_for_reactions": "The sorts of reaction were chosen by rule, from the molecule's groups and the face's sites. Each was searched with the potential PET-MAD (PET-MAD-S 1.6, learned from r²SCAN without spin), with D3(BJ) added, from many docked starts at a few sites of each kind and from the lowest poses, by climbing from half-made bonds and by driving them. A second search with a learned potential proposed further paths. DFT followed the likeliest paths of the likeliest sorts, going by their tops and by how firmly their products are held. A product is its own path's, and a lower one may lie at another site. A saddle has a negative curvature in DFT, and was followed down on both sides. No barrier was searched for between the gas, the bound state and a path's own start. A lower path, or another reaction altogether, may exist.", "warnings": "The optimiser's points go through the program's interface for dynamics, which can warn of a trajectory's energy whenever the search jumps to an unrelated structure. A real change of electronic state at a given structure shows against its single point, and is then listed as a doubt.", "states": "All of these are r²SCAN+rVV10's, unless a key names another method. An atom's number is its place in the cell, and a bonded neighbour is any atom within about 1.3 times the sum of the covalent radii, which at a saddle can be a mere contact. Energies count from the surface before the step, with any arriving gas far away. An imaginary wavenumber is from DFT's curvature along a direction that the optimiser's model gave, so its size is a lower limit. A slab's gap and edges are those of the whole thin slab at its k-points, surface states and underside included, so they aren't the material's own. Where a molecule has no bound empty level, its LUMO is a state of its box. The dipole is the whole cell's, and is positive where its positive end is on top. Lists of vibrations hold the other atoms still, and so can give a smaller imaginary one. Positions are those of the molecule and the atoms that hold it, with the vacuum along +z."}, "known_errors": ["This method's transition states missed our check against measurements: r²SCAN+rVV10 put 18 of 19, mostly of small molecules on silicon and metals, lower against the gas than experiments do, and was off by 0.38 eV on average (76% of their mean size, or 3.7 decades in a rate at 250 °C), and rev-vdW-DF2 by 0.30 eV (59%). A second check judged r²SCAN+rVV10's mean errors by pass marks that we fixed beforehand. Its measurements are mostly of small molecules, and its desorptions mostly of weakly bound ones, near 200 K. The 55 free-energy barriers to desorption from metals were 22% off, mostly too high, which passes, but is no better than guessing one value for all (rev-vdW-DF2 was 30% off, mostly too low, and misses). Without Au and Ag r²SCAN+rVV10's error is 32%, which would miss. The 31 on bare oxides and graphite were 18% off, which passes (rev-vdW-DF2 was 29% off, and misses). The 20 prefactors of desorption were 1.5 decades off, mostly too high, which only just passes, but is no better than guessing one value for all. The 16 free-energy barriers to a first reaction on metals were 26% off, mostly too low, which misses (rev-vdW-DF2 was 26% off, mostly too low, and misses). The 14 free-energy barriers to a layer's decomposition on metals were 51% off, mostly too high, which misses, and is no better than guessing one value for all (rev-vdW-DF2 was 50% off, and misses). The worst was four times too high, in a perfect layer that left its fragments no free site, and 3 more layers gave no value. The 10 chances that a precursor reacts at a collision were 4.2 decades off, too high in 8, which misses, and is no better than guessing one value for all (rev-vdW-DF2 was 4.0 decades off, too high in 8, and misses). About half of those references are our estimates from the dose that saturates a face, whereas the calculation is for its best site. The 12 chances that H₂ or CH₄ reacts at a collision with a metal were 1.6 decades off, too high in 12, which passes (rev-vdW-DF2 was 1.0 decades off, too high in 10, and passes). The 43 full layers' densities were 27% off, which misses. On metals the outcome was right for 42 of 43 molecules that react on heating, and 18 of 27 that leave whole, which misses. Another 5 of its slowest cases hadn't ended. No rate was checked for a precursor of Mo, Ru or Hf, on a native oxide, or for any precursor on a layer.", "In r²SCAN+rVV10, 39 bound states moved by 0.02 eV on average (1% of the binding), and by 0.2 eV at most. The tops of 34 fastest reactions moved by 0.11 eV (11% of the barrier): four were lower by 0.1 to 0.5 eV, and three were higher, the worst by 0.8 and 1.2 eV. Once a slower reaction's top fell by 0.5 eV, which made it the fastest. Both searches share their potentials and their rules for sites, so they can miss the same path.", "Outside the rates, energies are electronic ones, extrapolated to no smearing, with no zero-point, thermal or entropy terms and no spin–orbit coupling. They hold for this slab and coverage, and the slab's size wasn't varied for this case.", "The face is one ideal slab, without steps, defects or impurities other than any that its description names, and it carries one such molecule in each cell.", "These are calculated steps on ideal slabs, and no forecast of whether or where a film grows, even where the methods agree. A rule that we built on such steps called 22 of 50 published cases of selective deposition rightly (44%), where always saying “no selectivity” gets 25.", "The Si₂N₂O slab isn't in its lowest form. The values here count from the slab as it was prepared, unless they say otherwise."], "doubts": ["This is one patch of 1.2 nm² of one glass, whose sites differ from each other and from other patches'. Its top has tetrahedra that share an edge, which may be unusually reactive."], "binding": {"value": {"quantity": "adsorption energy, which is negative where it binds. With its sign turned it's the barrier to desorption, if none lies in the way of adsorption", "eV": {"r²SCAN+rVV10": -0.54, "HSE06-D3(BJ)": -0.63, "optB88-vdW": -0.65, "rev-vdW-DF2": -0.48, "ωB97M-V": -0.58, "r²SCAN+rVV10 on a finer k-mesh": -0.54}, "agreement": "The slab's 5 methods with dispersion agree on the sign, and span 0.17 eV, or 31% of r²SCAN+rVV10's value."}, "relaxed_poses_above_the_lowest_in_r²SCAN+rVV10_eV": "0.00, 0.04, 0.04, 0.05, 0.07, 0.07, 0.08. These are the relaxations' own energies, before any search for a lower magnetic state.", "held_by": "no bond or hydrogen bond, going by distances", "shortest_distances_Å": {"its P to the face's H": 2.73}, "states": {"the surface alone": {"bonded_neighbours_Å": {"H100": "N83 1.01", "H115": "N113 1.01"}, "bader_charges_e": {"H100": 0.41, "H115": 0.4}, "gap_eV": {"r²SCAN+rVV10": 4.45, "HSE06-D3(BJ)": 5.21}, "band_edges_from_the_vacuum_eV": {"r²SCAN+rVV10": {"highest_filled": -5.58, "lowest_empty": -1.13}, "HSE06-D3(BJ)": {"highest_filled": -6.24, "lowest_empty": -1.03}}, "dipole_e_Å": -0.1}, "the free molecule": {"bonded_neighbours_Å": {"P116": "H118 1.42, H117 1.42, C120 1.88", "H117": "P116 1.42"}, "bader_charges_e": {"P116": 1.44, "H117": -0.53}, "homo_lumo_gap_eV": {"r²SCAN+rVV10": 5.8, "HSE06-D3(BJ)": 6.07}}, "the bound molecule": {"bonded_neighbours_Å": {"H100": "N83 1.01", "H115": "N113 1.01", "P116": "H117 1.42, H118 1.42, C120 1.87", "H117": "P116 1.42"}, "bader_charges_e": {"H100": 0.4, "H115": 0.4, "P116": 1.43, "H117": -0.52, "sum over the atoms from the gas": 0.03}, "gap_eV": {"r²SCAN+rVV10": 4.41, "HSE06-D3(BJ)": 5.12}, "dipole_e_Å": 0.09}}, "vibrations": {"method": "r²SCAN+rVV10, harmonic, with imaginary wavenumbers written as negative", "moving_atoms": "C4H11P", "zero_point_energy_less_the_reactants_eV": 0.02, "wavenumbers_per_cm": [3095, 3092, 3087, 3077, 3074, 3068, 3007, 3003, 2998, 2420, 2382, 1505, 1496, 1493, 1476, 1471, 1469, 1419, 1389, 1385, 1229, 1225, 1202, 1081, 1043, 1040, 959, 947, 943, 834, 808, 787, 586, 386, 384, 353, 295, 290, 274, 268, 244, 200, 81, 57, 50, 43, 24, 24]}, "positions_Å": "N83 13.06 22.24 15.50; H100 13.24 21.45 16.11; N113 17.46 23.88 17.02; H115 17.19 23.05 17.53; P116 15.74 20.78 18.00; H117 14.88 20.61 16.89; H118 15.75 19.39 18.30; C119 14.15 22.80 18.98; C120 14.48 21.34 19.27; C121 13.21 20.49 19.21; C122 15.13 21.21 20.65; H123 13.44 23.17 19.72; H124 15.04 23.44 19.03; H125 13.69 22.94 18.00; H126 12.49 20.84 19.96; H127 13.42 19.44 19.41; H128 12.71 20.56 18.24; H129 15.38 20.17 20.88; H130 16.04 21.80 20.72; H131 14.44 21.57 21.41"}, "reactions": [{"sort": "loss of a proton from its P–H to the face's N or O", "equation": "PH₂(tBu) → C₄H₁₀P* + H*, by P–H scission, with the H going to the face's N or O, opening one of the face's Si–N bonds", "reacting_bonds": {"where_the_path's_search_began": "with the molecule's H brought to an N atom bonded to three Si, and its P to a Si atom bonded to three N, one O and one Si, across the bond between those", "bonds_to_form": ["H117–N70", "P116–Si76"], "bonds_to_break": ["P116–H117", "N70–Si76"]}, "outcome": "One saddle was found on the path. The product has a lower form, which a learned potential found and DFT relaxed, and the way to it wasn't calculated. The reaction energy is that form's.", "values": [{"quantity": "barrier, from the bound molecule to the highest saddle", "eV": {"r²SCAN+rVV10": 1.75, "HSE06-D3(BJ)": 1.75, "optB88-vdW": 1.86, "rev-vdW-DF2": 1.85, "ωB97M-V": 1.96, "r²SCAN+rVV10 on a finer k-mesh": 1.75}, "agreement": "The slab's 5 methods with dispersion span 0.21 eV, or 12% of r²SCAN+rVV10's value."}, {"quantity": "energy of the highest saddle, from the reactants apart", "eV": {"r²SCAN+rVV10": 1.21, "HSE06-D3(BJ)": 1.11, "optB88-vdW": 1.22, "rev-vdW-DF2": 1.37, "ωB97M-V": 1.38, "r²SCAN+rVV10 on a finer k-mesh": 1.21}, "agreement": "The slab's 5 methods with dispersion agree on the sign, and span 0.27 eV, or 22% of r²SCAN+rVV10's value."}, {"quantity": "reaction energy with all the products on the surface, from the reactants apart", "eV": {"r²SCAN+rVV10": -0.5, "HSE06-D3(BJ)": -0.61, "optB88-vdW": -0.5, "rev-vdW-DF2": -0.34, "ωB97M-V": -0.47, "r²SCAN+rVV10 on a finer k-mesh": -0.5}, "agreement": "The slab's 5 methods with dispersion agree on the sign, and span 0.27 eV, or 54% of r²SCAN+rVV10's value."}], "states": [{"state": "the path's start", "is": "a minimum", "energy_eV": -0.45, "lengths_Å": {"H117–N70": 3.35, "P116–Si76": 4.36, "P116–H117": 1.42, "N70–Si76": 1.78}, "bonded_neighbours_Å": {"N70": "Si57 1.70, Si75 1.74, Si76 1.78", "Si76": "O78 1.63, N106 1.68, N70 1.78, N61 1.78, Si57 2.40", "P116": "H118 1.42, H117 1.42, C120 1.88", "H117": "P116 1.42"}, "bader_charges_e": {"N70": -2.4, "Si76": 3.25, "P116": 1.45, "H117": -0.52, "sum over the atoms from the gas": 0.02}, "gap_eV": {"r²SCAN+rVV10": 4.42, "HSE06-D3(BJ)": 5.1}, "dipole_e_Å": 0.06}, {"state": "the saddle", "is": "a saddle", "energy_eV": 1.21, "lengths_Å": {"H117–N70": 1.66, "P116–Si76": 2.29, "P116–H117": 1.47, "N70–Si76": 2.97}, "angles_deg": {"P116–H117–N70": 140, "Si76–N70–H117": 64, "H117–P116–Si76": 89, "N70–Si76–P116": 66}, "imaginary_wavenumber_per_cm": 718, "bonded_neighbours_Å": {"N70": "Si57 1.64, Si75 1.67", "Si76": "O78 1.64, N106 1.70, N61 1.73, P116 2.29", "P116": "H118 1.41, H117 1.47, C120 1.84, Si76 2.29", "H117": "P116 1.47"}, "bader_charges_e": {"N70": -2.23, "Si76": 3.11, "P116": 0.83, "H117": 0.02, "sum over the atoms from the gas": 0.03}, "gap_eV": {"r²SCAN+rVV10": 3.97, "HSE06-D3(BJ)": 4.56}, "dipole_e_Å": 0.49}, {"state": "the path's end", "is": "a minimum", "energy_eV": -0.32, "lengths_Å": {"H117–N70": 1.01, "P116–Si76": 2.28, "P116–H117": 3.3, "N70–Si76": 2.96}, "bonded_neighbours_Å": {"N70": "H117 1.01, Si57 1.68, Si75 1.72", "Si76": "O78 1.67, N106 1.71, N61 1.79, P116 2.28", "P116": "H118 1.42, C120 1.90, Si76 2.28", "H117": "N70 1.01"}, "bader_charges_e": {"N70": -2.02, "Si76": 2.97, "P116": 0.33, "H117": 0.43, "sum over the atoms from the gas": -0.1}, "gap_eV": {"r²SCAN+rVV10": 4.27, "HSE06-D3(BJ)": 4.86}, "dipole_e_Å": -0.1}, {"state": "the settled product", "bonded_neighbours_Å": {"N70": "H117 1.01, Si57 1.69, Si75 1.75", "Si76": "O78 1.67, N106 1.70, N61 1.77, P116 2.28", "P116": "H118 1.42, C120 1.89, Si76 2.28", "H117": "N70 1.01"}, "bader_charges_e": {"N70": -2.0, "Si76": 3.04, "P116": 0.3, "H117": 0.43}, "gap_eV": {"r²SCAN+rVV10": 4.45, "HSE06-D3(BJ)": 5.12}, "dipole_e_Å": 0.08}], "vibrations_at_its_top": {"method": "r²SCAN+rVV10, harmonic, with imaginary wavenumbers written as negative", "moving_atoms": "C4H11NPSi", "zero_point_energy_less_the_reactants_eV": -0.01, "wavenumbers_per_cm": [3127, 3106, 3098, 3083, 3076, 3073, 3013, 3005, 3002, 2458, 1986, 1510, 1495, 1495, 1480, 1476, 1466, 1415, 1383, 1382, 1234, 1228, 1210, 1055, 1044, 1001, 975, 973, 953, 950, 828, 816, 676, 643, 634, 619, 539, 469, 408, 403, 370, 352, 319, 297, 289, 274, 240, 179, 172, 106, 79, 58, 51, -692]}, "positions_Å": {"the saddle": "Si57 7.90 6.41 13.20; N61 9.00 5.13 13.91; N70 6.66 6.68 14.25; Si75 6.39 8.29 14.61; Si76 8.18 4.30 15.19; O78 6.75 3.61 14.76; N106 9.17 3.23 16.05; P116 7.30 5.56 16.89; H117 6.62 6.38 15.88; H118 6.40 4.72 17.57; C119 8.88 5.14 19.10; C120 8.38 6.28 18.20; C121 9.55 6.95 17.49; C122 7.56 7.30 18.99; H123 9.53 5.57 19.87; H124 8.05 4.63 19.60; H125 9.45 4.41 18.53; H126 10.20 7.43 18.23; H127 9.20 7.73 16.81; H128 10.16 6.24 16.93; H129 7.22 8.10 18.34; H130 6.70 6.83 19.47; H131 8.19 7.72 19.78", "the settled product": "Si57 7.95 6.37 13.14; N61 8.99 5.14 13.88; N70 6.64 6.68 14.16; Si75 6.40 8.33 14.67; Si76 8.16 4.44 15.29; O78 6.67 3.82 14.86; N106 9.12 3.19 15.93; P116 7.88 5.94 16.98; H117 5.79 6.15 14.06; H118 6.55 5.55 17.32; C119 8.37 4.13 19.18; C120 8.78 5.47 18.57; C121 10.28 5.50 18.30; C122 8.41 6.59 19.55; H123 8.90 3.99 20.13; H124 7.30 4.10 19.40; H125 8.62 3.29 18.54; H126 10.58 4.68 17.66; H127 10.82 5.42 19.25; H128 10.58 6.44 17.81; H129 8.72 7.57 19.17; H130 7.34 6.63 19.74; H131 8.92 6.41 20.51"}}, {"sort": "exchange of its H with the face's N–H", "equation": "N–H* + PH₂(tBu) → N–PH(tBu)* + H₂", "reacting_bonds": {"where_the_path's_search_began": "at an NH₂ bonded to one Si, with that group's own hydrogen", "bonds_to_form": ["H114–H117", "P116–N113"], "bonds_to_break": ["N113–H114", "P116–H117"]}, "outcome": "One saddle was found on the path.", "values": [{"quantity": "barrier, from the bound molecule to the highest saddle", "eV": {"r²SCAN+rVV10": 2.36, "HSE06-D3(BJ)": 2.41, "optB88-vdW": 2.3, "rev-vdW-DF2": 2.21, "ωB97M-V": 2.52, "r²SCAN+rVV10 on a finer k-mesh": 2.37}, "agreement": "The slab's 5 methods with dispersion span 0.31 eV, or 13% of r²SCAN+rVV10's value."}, {"quantity": "energy of the highest saddle, from the reactants apart", "eV": {"r²SCAN+rVV10": 1.83, "HSE06-D3(BJ)": 1.78, "optB88-vdW": 1.65, "rev-vdW-DF2": 1.73, "ωB97M-V": 1.94, "r²SCAN+rVV10 on a finer k-mesh": 1.83}, "agreement": "The slab's 5 methods with dispersion agree on the sign, and span 0.29 eV, or 16% of r²SCAN+rVV10's value."}, {"quantity": "energy of the path's last minimum, from the reactants apart. It lies near or above the products apart, and no barrier between the two is known", "eV": {"r²SCAN+rVV10": 0.03, "HSE06-D3(BJ)": -0.02, "optB88-vdW": -0.09, "rev-vdW-DF2": 0.05, "ωB97M-V": -0.01, "r²SCAN+rVV10 on a finer k-mesh": 0.03}, "agreement": "The slab's 5 methods with dispersion disagree on the sign, and span 0.14 eV."}, {"quantity": "reaction energy with the by-product in the gas, from the reactants apart", "eV": {"r²SCAN+rVV10": -0.08, "HSE06-D3(BJ)": -0.11, "optB88-vdW": -0.21, "rev-vdW-DF2": -0.09, "ωB97M-V": -0.09, "r²SCAN+rVV10 on a finer k-mesh": -0.08}, "agreement": "The slab's 5 methods with dispersion agree on the sign, and span 0.13 eV, about a value near zero."}], "states": [{"state": "the saddle", "is": "a saddle", "energy_eV": 1.83, "lengths_Å": {"H114–H117": 1.75, "P116–N113": 1.88, "N113–H114": 1.04, "P116–H117": 2.01}, "angles_deg": {"N113–H114–H117": 112, "P116–H117–H114": 74, "H114–N113–P116": 98, "H117–P116–N113": 74}, "imaginary_wavenumber_per_cm": 283, "bonded_neighbours_Å": {"N113": "H115 1.02, H114 1.04, Si84 1.81, P116 1.88", "H114": "N113 1.04", "P116": "H118 1.47, N113 1.88, C120 1.89", "H117": "none"}, "bader_charges_e": {"N113": -1.6, "H114": 0.44, "P116": 1.37, "H117": -0.48}, "gap_eV": {"r²SCAN+rVV10": 3.75, "HSE06-D3(BJ)": 4.28}, "dipole_e_Å": -0.05}, {"state": "the path's end", "is": "a minimum", "energy_eV": 0.03, "lengths_Å": {"H114–H117": 0.75, "P116–N113": 1.71, "N113–H114": 2.82, "P116–H117": 3.35}, "bonded_neighbours_Å": {"N113": "H115 1.02, P116 1.71, Si84 1.72", "H114": "H117 0.75", "P116": "H118 1.43, N113 1.71, C120 1.87", "H117": "H114 0.75"}, "bader_charges_e": {"N113": -1.92, "H114": 0.04, "P116": 1.68, "H117": -0.03}, "gap_eV": {"r²SCAN+rVV10": 4.52, "HSE06-D3(BJ)": 5.3}, "dipole_e_Å": 0.07}, {"state": "the surface after the step", "is": "a minimum", "lengths_Å": {"P116–N113": 1.71}, "bonded_neighbours_Å": {"N113": "H115 1.02, P116 1.71, Si84 1.72", "P116": "H118 1.43, N113 1.71, C120 1.87"}, "bader_charges_e": {"N113": -1.91, "P116": 1.71}, "gap_eV": {"r²SCAN+rVV10": 4.41, "HSE06-D3(BJ)": 5.15}, "band_edges_from_the_vacuum_eV": {"r²SCAN+rVV10": {"highest_filled": -5.25, "lowest_empty": -0.85}, "HSE06-D3(BJ)": {"highest_filled": -5.92, "lowest_empty": -0.77}}, "dipole_e_Å": 0.11}]}, {"sort": "exchange of its H with the face's O–H", "equation": "O–H* + PH₂(tBu) → O–PH(tBu)* + H₂", "reacting_bonds": {"where_the_path's_search_began": "at an OH bonded to one Si, with that group's own hydrogen", "bonds_to_form": ["H105–H118", "P116–O104"], "bonds_to_break": ["O104–H105", "P116–H118"]}, "outcome": "One saddle was found on the path.", "values": [{"quantity": "barrier, from the bound molecule to the highest saddle", "eV": {"r²SCAN+rVV10": 2.53, "HSE06-D3(BJ)": 2.6, "optB88-vdW": 2.45, "rev-vdW-DF2": 2.38, "ωB97M-V": 2.72, "r²SCAN+rVV10 on a finer k-mesh": 2.53}, "agreement": "The slab's 5 methods with dispersion span 0.34 eV, or 13% of r²SCAN+rVV10's value."}, {"quantity": "energy of the highest saddle, from the reactants apart", "eV": {"r²SCAN+rVV10": 1.99, "HSE06-D3(BJ)": 1.97, "optB88-vdW": 1.81, "rev-vdW-DF2": 1.9, "ωB97M-V": 2.14, "r²SCAN+rVV10 on a finer k-mesh": 1.99}, "agreement": "The slab's 5 methods with dispersion agree on the sign, and span 0.33 eV, or 17% of r²SCAN+rVV10's value."}, {"quantity": "energy of the path's last minimum, from the reactants apart. It lies near or above the products apart, and no barrier between the two is known", "eV": {"r²SCAN+rVV10": -0.08, "HSE06-D3(BJ)": -0.12, "optB88-vdW": -0.23, "rev-vdW-DF2": -0.03, "ωB97M-V": -0.14, "r²SCAN+rVV10 on a finer k-mesh": -0.07}, "agreement": "The slab's 5 methods with dispersion agree on the sign, and span 0.20 eV, about a value near zero."}, {"quantity": "reaction energy with the by-product in the gas, from the reactants apart", "eV": {"r²SCAN+rVV10": -0.35, "HSE06-D3(BJ)": -0.38, "optB88-vdW": -0.53, "rev-vdW-DF2": -0.35, "ωB97M-V": -0.39, "r²SCAN+rVV10 on a finer k-mesh": -0.35}, "agreement": "The slab's 5 methods with dispersion agree on the sign, and span 0.18 eV, or 51% of r²SCAN+rVV10's value."}], "states": [{"state": "the saddle", "is": "a saddle", "energy_eV": 1.99, "lengths_Å": {"H105–H118": 1.27, "P116–O104": 1.88, "O104–H105": 1.07, "P116–H118": 1.85}, "angles_deg": {"O104–H105–H118": 126, "P116–H118–H105": 81, "H105–O104–P116": 84, "H118–P116–O104": 68}, "imaginary_wavenumber_per_cm": 815, "bonded_neighbours_Å": {"O104": "H105 1.07, Si75 1.71, P116 1.88", "H105": "O104 1.07", "P116": "H117 1.45, C120 1.87, O104 1.88", "H118": "none"}, "bader_charges_e": {"O104": -1.46, "H105": 0.55, "P116": 1.43, "H118": -0.42}, "gap_eV": {"r²SCAN+rVV10": 3.92, "HSE06-D3(BJ)": 4.61}, "dipole_e_Å": -0.14}, {"state": "the path's end", "is": "a minimum", "energy_eV": -0.08, "lengths_Å": {"H105–H118": 0.74, "P116–O104": 1.65, "O104–H105": 2.46, "P116–H118": 3.02}, "bonded_neighbours_Å": {"O104": "Si75 1.65, P116 1.65", "H105": "H118 0.74", "P116": "H117 1.43, O104 1.65, C120 1.86", "H118": "H105 0.74"}, "bader_charges_e": {"O104": -1.62, "H105": -0.04, "P116": 1.76, "H118": 0.04}, "gap_eV": {"r²SCAN+rVV10": 4.5, "HSE06-D3(BJ)": 5.25}, "dipole_e_Å": -0.02}, {"state": "the surface after the step", "is": "a minimum", "lengths_Å": {"P116–O104": 1.63}, "bonded_neighbours_Å": {"O104": "P116 1.63, Si75 1.64", "P116": "H117 1.43, O104 1.63, C120 1.86"}, "bader_charges_e": {"O104": -1.63, "P116": 1.81}, "gap_eV": {"r²SCAN+rVV10": 4.47, "HSE06-D3(BJ)": 5.21}, "band_edges_from_the_vacuum_eV": {"r²SCAN+rVV10": {"highest_filled": -5.4, "lowest_empty": -0.93}, "HSE06-D3(BJ)": {"highest_filled": -6.06, "lowest_empty": -0.84}}, "dipole_e_Å": 0.03}]}, {"sort": "exchange of its tBu with the face's N–H", "equation": "N–H* + PH₂(tBu) → N–PH₂* + isobutane", "reacting_bonds": {"where_the_path's_search_began": "at an NH₂ bonded to one Si, with that group's own hydrogen", "bonds_to_form": ["H114–C120", "P116–N113"], "bonds_to_break": ["N113–H114", "P116–C120"]}, "outcome": "One saddle was found on the path. The product has a lower form, which a learned potential found and DFT relaxed, and the way to it wasn't calculated.", "values": [{"quantity": "barrier, from the bound molecule to the highest saddle", "eV": {"r²SCAN+rVV10": 3.14, "HSE06-D3(BJ)": 3.19, "optB88-vdW": 3.06, "rev-vdW-DF2": 3.0, "ωB97M-V": 3.34, "r²SCAN+rVV10 on a finer k-mesh": 3.15}, "agreement": "The slab's 5 methods with dispersion span 0.34 eV, or 11% of r²SCAN+rVV10's value."}, {"quantity": "energy of the highest saddle, from the reactants apart", "eV": {"r²SCAN+rVV10": 2.6, "HSE06-D3(BJ)": 2.55, "optB88-vdW": 2.41, "rev-vdW-DF2": 2.52, "ωB97M-V": 2.77, "r²SCAN+rVV10 on a finer k-mesh": 2.61}, "agreement": "The slab's 5 methods with dispersion agree on the sign, and span 0.36 eV, or 14% of r²SCAN+rVV10's value."}, {"quantity": "reaction energy with all the products on the surface, from the reactants apart", "eV": {"r²SCAN+rVV10": -0.4, "HSE06-D3(BJ)": -0.49, "optB88-vdW": -0.51, "rev-vdW-DF2": -0.33, "ωB97M-V": -0.47, "r²SCAN+rVV10 on a finer k-mesh": -0.4}, "agreement": "The slab's 5 methods with dispersion agree on the sign, and span 0.18 eV, or 45% of r²SCAN+rVV10's value."}, {"quantity": "reaction energy with the by-product in the gas, from the reactants apart", "eV": {"r²SCAN+rVV10": -0.14, "HSE06-D3(BJ)": -0.21, "optB88-vdW": -0.18, "rev-vdW-DF2": -0.11, "ωB97M-V": -0.19, "r²SCAN+rVV10 on a finer k-mesh": -0.14}, "agreement": "The slab's 5 methods with dispersion agree on the sign, and span 0.10 eV, or 71% of r²SCAN+rVV10's value."}, {"quantity": "the same, with the product in its settled form", "eV": {"r²SCAN+rVV10": -0.27, "HSE06-D3(BJ)": -0.35, "optB88-vdW": -0.31, "rev-vdW-DF2": -0.25, "ωB97M-V": -0.3, "r²SCAN+rVV10 on a finer k-mesh": -0.27}, "agreement": "The slab's 5 methods with dispersion agree on the sign, and span 0.10 eV, or 37% of r²SCAN+rVV10's value."}, {"quantity": "desorption energy of the by-product, which includes the surface's relaxation afterwards, with no barrier searched for", "eV": {"r²SCAN+rVV10": 0.27, "HSE06-D3(BJ)": 0.28, "optB88-vdW": 0.33, "rev-vdW-DF2": 0.22, "ωB97M-V": 0.28, "r²SCAN+rVV10 on a finer k-mesh": 0.27}, "agreement": "The slab's 5 methods with dispersion agree on the sign, and span 0.11 eV, or 41% of r²SCAN+rVV10's value."}], "states": [{"state": "the saddle", "is": "a saddle", "energy_eV": 2.6, "lengths_Å": {"H114–C120": 1.72, "P116–N113": 1.86, "N113–H114": 1.09, "P116–C120": 2.48}, "angles_deg": {"N113–H114–C120": 147, "P116–C120–H114": 54, "H114–N113–P116": 82, "C120–P116–N113": 76}, "imaginary_wavenumber_per_cm": 600, "bonded_neighbours_Å": {"N113": "H115 1.02, H114 1.09, Si84 1.78, P116 1.86", "H114": "N113 1.09", "P116": "H118 1.42, H117 1.48, N113 1.86", "C120": "C121 1.51, C122 1.52, C119 1.53"}, "bader_charges_e": {"N113": -1.7, "H114": 0.47, "P116": 1.54, "C120": -0.2}, "gap_eV": {"r²SCAN+rVV10": 2.62, "HSE06-D3(BJ)": 3.19}, "dipole_e_Å": -0.45}, {"state": "the path's end", "is": "a minimum", "energy_eV": -0.4, "lengths_Å": {"H114–C120": 1.1, "P116–N113": 1.71, "N113–H114": 4.67, "P116–C120": 4.33}, "bonded_neighbours_Å": {"N113": "H115 1.01, P116 1.71, Si84 1.72", "H114": "C120 1.10", "P116": "H118 1.42, H117 1.42, N113 1.71", "C120": "H114 1.10, C122 1.53, C121 1.53, C119 1.53"}, "bader_charges_e": {"N113": -1.92, "H114": -0.04, "P116": 1.78, "C120": 0.11}, "gap_eV": {"r²SCAN+rVV10": 4.35, "HSE06-D3(BJ)": 5.15}, "dipole_e_Å": -0.02}, {"state": "the surface after the step", "is": "a minimum", "lengths_Å": {"P116–N113": 1.71}, "bonded_neighbours_Å": {"N113": "H115 1.01, P116 1.71, Si84 1.72", "P116": "H117 1.42, H118 1.43, N113 1.71"}, "bader_charges_e": {"N113": -1.92, "P116": 1.79}, "gap_eV": {"r²SCAN+rVV10": 4.3, "HSE06-D3(BJ)": 5.07}, "band_edges_from_the_vacuum_eV": {"r²SCAN+rVV10": {"highest_filled": -5.56, "lowest_empty": -1.27}, "HSE06-D3(BJ)": {"highest_filled": -6.22, "lowest_empty": -1.15}}, "dipole_e_Å": -0.08}, {"state": "the settled product", "bonded_neighbours_Å": {"N113": "H115 1.01, P116 1.70, Si84 1.72", "P116": "H118 1.42, H117 1.42, N113 1.70"}, "bader_charges_e": {"N113": -1.92, "P116": 1.81}, "gap_eV": {"r²SCAN+rVV10": 4.32, "HSE06-D3(BJ)": 5.09}, "dipole_e_Å": -0.02}]}], "other_sorts_that_were_searched": [{"sort": "exchange of its tBu with the face's O–H", "equation": "O–H* + PH₂(tBu) → O–PH₂* + isobutane", "outcome": "The potential ranked it behind those above, so DFT didn't follow it."}], "rates": {"about": "Rates are by transition-state theory, from each named method's energies on r²SCAN+rVV10's structures, with a value for each temperature. The spread is the range of the methods' logarithms. rev-vdW-DF2 and optB88-vdW are close kin, so their agreement shows little. Gases are ideal, with their translation, rigid rotation, symmetry number and spin. Calculated vibrations are r²SCAN+rVV10's harmonic ones, of the whole molecule and of the surface's light atoms that it engages. A small imaginary one counts as real, and any under 50 cm⁻¹ is raised to that. Estimated vibrations come from a rule of ours, which turns a gas's rigid motions into soft vibrations and is fitted to calculated ones, so their prefactors are only typical ones. On 919 calculated states, most of them outside that fit, it misses the free energy's thermal part by 12% on average (about 13-fold in a rate at 280 °C), and by far more with bulky ligands, so it's shifted to match a like calculated state where there is one. Every site is taken to cover 0.2 nm², to match the calculated one, to ignore its neighbours and to trap each molecule that strikes it while it's empty. Desorption follows from that by detailed balance. “At once” marks a constant over kT/h, about 10¹³ s⁻¹, where this theory fails and no spread is given. A reaction's rate is how fast an unreacted site is converted for good, if that were its only reaction. A product can fall back until its by-product leaves, or until a further step uses it up, which is assumed to take a second. Only the time that a site spends unreacted is counted, so a rate can exceed that step's. The rate includes the wait for a molecule, so it can't exceed the collisions, and methods that all reach that limit may still differ on the barrier. Tunnelling, other conformers and a weakly bound molecule's free gliding are left out, so the spread isn't the whole error. These are single steps on an ideal face, and not rates of growth.", "celsius": [150, 250, 350, 450], "gas_pressure_Pa": 10, "log10_collisions_with_a_site_per_second": [4.4, 4.4, 4.3, 4.3], "the_whole_molecule": {"vibrations": "calculated", "entropy_of_adsorption_J_per_mol_K_at_250_C_and_1_bar": -152, "desorption": {"log10_prefactor_per_second_at_250_C": 16.1, "arrhenius_activation_energy_eV_at_250_C": {"r²SCAN+rVV10": 0.42, "rev-vdW-DF2": 0.37, "optB88-vdW": 0.53, "HSE06-D3(BJ)": 0.52, "ωB97M-V": 0.46}, "log10_rate_constant_per_second": {"r²SCAN+rVV10": [11.0, 12.0, 12.7, 13.1], "rev-vdW-DF2": [11.7, 12.6, "at once", "at once"], "optB88-vdW": [9.8, 11.0, 11.8, 12.4], "HSE06-D3(BJ)": [9.9, 11.1, 11.9, 12.4], "ωB97M-V": [10.6, 11.7, 12.4, 12.8], "spread": [1.9, 1.6, null, null]}}, "log10_share_of_sites_taken_if_it_did_not_react": {"r²SCAN+rVV10": [-6.6, -7.6, -8.3, -8.8], "rev-vdW-DF2": [-7.3, -8.2, -8.8, -9.2], "optB88-vdW": [-5.3, -6.6, -7.5, -8.0], "HSE06-D3(BJ)": [-5.5, -6.7, -7.6, -8.1], "ωB97M-V": [-6.2, -7.3, -8.0, -8.5], "spread": [2.0, 1.6, 1.3, 1.2]}}, "reactions": [{"equation": "PH₂(tBu) → C₄H₁₀P* + H*, by P–H scission, with the H going to the face's N or O, opening one of the face's Si–N bonds", "note": "By r²SCAN+rVV10 at 450 °C its product mostly falls back, so its rate rests on the assumed further step, and would be higher if that is quicker.", "vibrations": "calculated", "over_its_transition_state_from_the_bound_molecule": {"log10_prefactor_per_second_at_250_C": 11.5, "arrhenius_activation_energy_eV_at_250_C": {"r²SCAN+rVV10": 1.72, "rev-vdW-DF2": 1.82, "optB88-vdW": 1.84, "HSE06-D3(BJ)": 1.72, "ωB97M-V": 1.93}, "log10_rate_constant_per_second": {"r²SCAN+rVV10": [-9.1, -5.2, -2.5, -0.6], "rev-vdW-DF2": [-10.3, -6.1, -3.3, -1.3], "optB88-vdW": [-10.4, -6.2, -3.4, -1.3], "HSE06-D3(BJ)": [-9.0, -5.1, -2.4, -0.5], "ωB97M-V": [-11.5, -7.1, -4.2, -2.0], "spread": [2.5, 2.0, 1.8, 1.5]}}, "log10_reverse_rate_constant_per_second": {"r²SCAN+rVV10": [-6.4, -2.7, -0.2, 1.6], "rev-vdW-DF2": [-6.4, -2.7, -0.2, 1.6], "optB88-vdW": [-6.5, -2.8, -0.3, 1.6], "HSE06-D3(BJ)": [-6.6, -2.9, -0.3, 1.5], "ωB97M-V": [-8.1, -4.1, -1.4, 0.6], "spread": [1.7, 1.4, 1.2, 1.0]}, "log10_rate_of_first_reaching_its_product_per_site_per_second": {"r²SCAN+rVV10": [-15.7, -12.8, -10.8, -9.3], "rev-vdW-DF2": [-17.6, -14.3, -12.1, -10.4], "optB88-vdW": [-15.7, -12.8, -10.8, -9.4], "HSE06-D3(BJ)": [-14.5, -11.8, -10.0, -8.6], "ωB97M-V": [-17.7, -14.4, -12.2, -10.5], "spread": [3.2, 2.6, 2.2, 1.9]}, "log10_rate_per_site_per_second_if_it_were_the_only_reaction": {"r²SCAN+rVV10": [-15.7, -12.8, -11.0, -11.0], "rev-vdW-DF2": [-17.6, -14.3, -12.3, -12.1], "optB88-vdW": [-15.7, -12.8, -11.0, -11.0], "HSE06-D3(BJ)": [-14.5, -11.8, -10.2, -10.2], "ωB97M-V": [-17.7, -14.4, -12.2, -11.2], "spread": [3.2, 2.6, 2.1, 1.9]}}, {"equation": "N–H* + PH₂(tBu) → N–PH(tBu)* + H₂", "vibrations": "calculated and estimated", "over_its_transition_state_from_the_bound_molecule": {"log10_prefactor_per_second_at_250_C": 11.5, "log10_rate_constant_per_second": {"r²SCAN+rVV10": [-15.7, -10.5, -7.0, -4.5], "rev-vdW-DF2": [-13.9, -9.0, -5.8, -3.4], "optB88-vdW": [-14.9, -9.9, -6.5, -4.0], "HSE06-D3(BJ)": [-16.3, -11.0, -7.4, -4.8], "ωB97M-V": [-17.6, -12.0, -8.3, -5.5], "spread": [3.7, 3.0, 2.5, 2.1]}}, "log10_rate_per_site_per_second_if_it_were_the_only_reaction": {"r²SCAN+rVV10": [-22.3, -18.2, -15.3, -13.3], "rev-vdW-DF2": [-21.2, -17.2, -14.5, -12.6], "optB88-vdW": [-20.3, -16.5, -13.9, -12.0], "HSE06-D3(BJ)": [-21.8, -17.7, -15.0, -12.9], "ωB97M-V": [-23.7, -19.3, -16.3, -14.1], "spread": [3.4, 2.8, 2.4, 2.1]}}, {"equation": "O–H* + PH₂(tBu) → O–PH(tBu)* + H₂", "vibrations": "calculated and estimated", "over_its_transition_state_from_the_bound_molecule": {"log10_prefactor_per_second_at_250_C": 11.5, "log10_rate_constant_per_second": {"r²SCAN+rVV10": [-17.7, -12.1, -8.3, -5.6], "rev-vdW-DF2": [-16.0, -10.7, -7.2, -4.6], "optB88-vdW": [-16.8, -11.4, -7.7, -5.1], "HSE06-D3(BJ)": [-18.6, -12.8, -8.9, -6.1], "ωB97M-V": [-19.9, -13.9, -9.9, -6.9], "spread": [3.9, 3.2, 2.7, 2.3]}}, "log10_rate_per_site_per_second_if_it_were_the_only_reaction": {"r²SCAN+rVV10": [-24.3, -19.8, -16.7, -14.4], "rev-vdW-DF2": [-23.3, -18.9, -16.0, -13.8], "optB88-vdW": [-22.1, -18.0, -15.2, -13.1], "HSE06-D3(BJ)": [-24.1, -19.6, -16.5, -14.3], "ωB97M-V": [-26.1, -21.2, -17.9, -15.4], "spread": [4.0, 3.2, 2.7, 2.3]}}, {"equation": "N–H* + PH₂(tBu) → N–PH₂* + isobutane", "vibrations": "calculated and estimated", "over_its_transition_state_from_the_bound_molecule": {"log10_prefactor_per_second_at_250_C": 11.5, "log10_rate_constant_per_second": {"r²SCAN+rVV10": [-25.6, -18.5, -13.7, -10.2], "rev-vdW-DF2": [-24.0, -17.2, -12.6, -9.3], "optB88-vdW": [-24.6, -17.7, -13.1, -9.7], "HSE06-D3(BJ)": [-26.2, -19.0, -14.1, -10.6], "ωB97M-V": [-28.0, -20.5, -15.4, -11.7], "spread": [4.0, 3.3, 2.8, 2.4]}}, "log10_rate_per_site_per_second_if_it_were_the_only_reaction": {"r²SCAN+rVV10": [-32.2, -26.2, -22.0, -19.0], "rev-vdW-DF2": [-31.3, -25.4, -21.4, -18.5], "optB88-vdW": [-30.0, -24.4, -20.5, -17.7], "HSE06-D3(BJ)": [-31.7, -25.7, -21.7, -18.7], "ωB97M-V": [-34.2, -27.8, -23.4, -20.2], "spread": [4.2, 3.4, 2.9, 2.5]}}]}, "run_times": ["placing of the adsorbate's starts, by geometry alone: 6 s on 4 vCPUs (Intel Xeon).", "relaxations with a learned potential, and not DFT, 2 runs (131 atoms): 2 to 49 s each on one shared H100.", "anneals by molecular dynamics, and relaxations with a learned potential, and not DFT, 5 runs (117 to 131 atoms): 29 to 75 s each on one shared H100.", "search for poses with the learned potential PET-MAD-S 1.6.0 and D3 (131 atoms): 1,928 s on 16 vCPUs (AMD EPYC).", "r²SCAN+rVV10 relaxation, with the learned potential PET-MAD choosing the steps, 19 runs (115 to 131 atoms): 28 to 228 s each on 16 vCPUs (AMD EPYC, Intel Xeon).", "r²SCAN+rVV10 single point, with a search for lower electronic states, 30 runs (115 to 131 atoms): 38 to 326 s each on 16 vCPUs (AMD EPYC, Intel Xeon).", "r²SCAN+rVV10 relaxation of a molecule in the DFT code, with the learned potential PET-MAD choosing the steps, 4 runs (2 to 16 atoms): 12 to 54 s each on 8 vCPUs (AMD EPYC, Intel Xeon).", "r²SCAN+rVV10 single point of a molecule in the DFT code, with a search for lower electronic states, 8 runs (2 to 16 atoms): 20 to 106 s each on 8 vCPUs (AMD EPYC, Intel Xeon).", "search for the step's paths with the learned potential PET-MAD and D3(BJ), 5 runs (131 atoms): 6,322 to 7,780 s each on 16 vCPUs (AMD EPYC, Intel Xeon).", "first guesses at the step's saddles with the learned potential PET-MAD and D3(BJ), 5 runs (131 atoms): 459 to 611 s each on 16 vCPUs (AMD EPYC).", "searches for saddles and their ends with a learned potential, and not DFT, 15 runs (131 atoms): 41 to 804 s each on one shared H100.", "turning groups about their bonds, with no energies, 5 runs: 2 to 5 s each on 4 vCPUs (AMD EPYC, Intel Xeon).", "checks of the proposed structures with the learned potential PET-MAD and D3(BJ), 5 runs (131 atoms): 178 to 469 s each on 8 vCPUs (AMD EPYC).", "r²SCAN+rVV10 search for saddles and their ends in the DFT code, with the learned potential PET-MAD choosing the steps, 4 runs (131 atoms): 520 to 3,593 s each on 32 vCPUs (AMD EPYC, Intel Xeon).", "rev-vdW-DF2 single point, with a search for lower electronic states, 4 runs (115 to 131 atoms): 25 to 127 s each on 16 vCPUs (AMD EPYC, Intel Xeon).", "optB88-vdW single point, with a search for lower electronic states, 4 runs (115 to 131 atoms): 29 to 182 s each on 16 vCPUs (AMD EPYC, Intel Xeon).", "HSE06-D3(BJ) single point, with a search for lower electronic states, 3 runs (117 to 131 atoms): 187 to 244 s each on 16 vCPUs (AMD EPYC, Intel Xeon).", "ωB97M-V single point, with a search for lower electronic states, 3 runs (117 to 131 atoms): 1,481 to 1,663 s each on 16 vCPUs (Intel Xeon).", "rev-vdW-DF2 single point of a molecule in the DFT code, with a search for lower electronic states, 4 runs (2 to 16 atoms): 12 to 26 s each on 8 vCPUs (AMD EPYC, Intel Xeon).", "optB88-vdW single point of a molecule in the DFT code, with a search for lower electronic states, 4 runs (2 to 16 atoms): 13 to 27 s each on 8 vCPUs (AMD EPYC, Intel Xeon).", "HSE06-D3(BJ) single point of a molecule in the DFT code, with a search for lower electronic states, 4 runs (2 to 16 atoms): 12 to 36 s each on 8 vCPUs (AMD EPYC, Intel Xeon).", "ωB97M-V single point of a molecule in the DFT code, with a search for lower electronic states, 4 runs (2 to 16 atoms): 34 to 95 s each on 8 vCPUs (AMD EPYC, Intel Xeon).", "HSE06-D3(BJ) single point, with a search for lower electronic states (115 atoms): 16 s on one H200.", "ωB97M-V single point, with a search for lower electronic states (115 atoms): 33 s on one H200.", "rev-vdW-DF2 single points on 3 structures in the DFT code, with a search for lower electronic states (131 atoms): 292 s on 16 vCPUs (Intel Xeon).", "optB88-vdW single points on 3 structures in the DFT code, with a search for lower electronic states (131 atoms): 283 s on 16 vCPUs (Intel Xeon).", "HSE06-D3(BJ) single points on 3 structures in the DFT code, with a search for lower electronic states (131 atoms): 931 s on 16 vCPUs (AMD EPYC).", "ωB97M-V single points on 3 structures in the DFT code, with a search for lower electronic states (131 atoms): 5,513 s on 16 vCPUs (Intel Xeon).", "r²SCAN+rVV10 single points on 3 structures in the DFT code, with a search for lower electronic states (131 atoms): 565 s on 16 vCPUs (Intel Xeon).", "rev-vdW-DF2 single points on 4 structures in the DFT code, with a search for lower electronic states, 3 runs (131 atoms): 183 to 335 s each on 16 vCPUs (Intel Xeon).", "optB88-vdW single points on 4 structures in the DFT code, with a search for lower electronic states, 3 runs (131 atoms): 209 to 481 s each on 16 vCPUs (AMD EPYC, Intel Xeon).", "HSE06-D3(BJ) single points on 4 structures in the DFT code, with a search for lower electronic states, 3 runs (131 atoms): 942 to 1,853 s each on 16 vCPUs (Intel Xeon).", "ωB97M-V single points on 4 structures in the DFT code, with a search for lower electronic states, 3 runs (131 atoms): 3,389 to 9,516 s each on 16 vCPUs (Intel Xeon).", "r²SCAN+rVV10 single points on 4 structures in the DFT code, with a search for lower electronic states, 3 runs (131 atoms): 377 to 1,320 s each on 16 vCPUs (AMD EPYC, Intel Xeon).", "r²SCAN+rVV10 force constants by finite differences in the DFT code, 7 runs (115 to 131 atoms): 464 to 1,535 s each on 16 vCPUs (AMD EPYC, Intel Xeon).", "r²SCAN+rVV10 force constants by finite differences in the DFT code (16 atoms): 403 s on 8 vCPUs (AMD EPYC)."]}